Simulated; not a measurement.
{"formula": "Ba2BiIrO6", "space_group": "Fm-3m", "property": "Bader charges", "method": {"name": "r²SCAN, with Bader's analysis of the density", "program": "our DFT code", "known_error": "In our tests on over 100 crystals, our DFT code's and VASP's mean charges of an element differed by 0.01 e in the median, and by about 0.3 e at most, in perchlorates, where our DFT code's match a calculation with all the electrons."}, "notes": ["A Bader charge is not an oxidation state: in a salt it's usually smaller, and in an alloy it also counts how the atoms share the space.", "Our own script averages the atoms' charges, and gives any maximum of the density on a bond between two like atoms of a non-metal or metalloid to those atoms.", "Electrons between the atoms, as in an electride, count as an atom's unless the density has a maximum there.", "The values leave out spin–orbit coupling.", "The remaining notes are on the crystal's structure and ground state.", "Without a U, r²SCAN can turn an insulating oxide or halide with moments into a metal.", "The magnetic orders were compared without spin–orbit coupling, which is strong on Ir, and can change which is lowest.", "r²SCAN can give a metal moments that are too large, or that the real one lacks, and can choose the wrong order."], "caution": "The crystal's structure or ground state is in some doubt; see the notes after the results.", "structure": {"cell": {"a": 8.498}, "sites": [["Ba", "8c", 0.25, 0.25, 0.25], ["Bi", "4a", 0, 0, 0], ["Ir", "4b", 0.5, 0.5, 0.5], ["O", "24e", 0.2683, 0, 0]], "relaxed_in": "r²SCAN", "starting_structure": "a calculated one from the Materials Project"}, "values": {"mean_charges_e": {"Ba": 1.6, "Bi": 2.01, "Ir": 2.02, "O": -1.2}, "mean_basin_volumes_Å3": {"Ba": 23.4, "Bi": 15.6, "Ir": 11.1, "O": 13.3}}, "ground_state": {"method": "r²SCAN", "program": "our DFT code", "energy_above_hull_meV_per_atom": 26, "magnetic_order": "ferromagnetic"}, "notes_on_the_results": {"notes": ["The remaining notes are on the crystal's structure and ground state.", "Another structure of this formula, one from the Materials Project in space group P-1, lies 5 meV per atom below the crystal.", "The Ir ions lie on a symmetry axis and, by a rough count from the net moment, may have their d level partly filled. Uniform strains that split it led to no clearly lower state, but no run started from a Jahn–Teller distortion that alternates from ion to ion. So r²SCAN could have missed a gap that needs such a distortion, or an order of the orbitals or charges.", "Spin–orbit coupling takes the ground state's density of states at the Fermi level from 0.41 to 0.18 per eV per atom."]}, "run_times": {"this_property": ["Our DFT code, r²SCAN single point with Bader charges (10 atoms, 8×8×8 k-mesh, spin-polarised): 31 s on 4 vCPUs (AMD EPYC)."]}}